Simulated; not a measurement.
{"formula": "(NH4)2S2O8", "space_group": "P2_1/c", "property": "spin–orbit splittings at the band edges", "method": {"name": "r²SCAN with spin–orbit coupling", "program": "dft", "known_error": "In our tests on 11 semiconductors with no atom heavier than tellurium, r²SCAN's split-off energies were typically 5% under the measured ones (in Carrier and Wei, arXiv:cond-mat/0403409), while its gaps are usually too narrow, and its spin splittings have had only one test against measurement (Sakano et al., arXiv:1205.3005)."}, "notes": ["The bands, and so the gap, were made self-consistent with spin–orbit coupling, with no atom moved.", "The crystal has an inversion, which with time reversal keeps every level twofold, so no band's spins are split.", "Coordinates of k are in the reciprocal axes of the conventional cell.", "The remaining notes are on the crystal's structure and ground state.", "In a crystal of molecules, the gap in r²SCAN+rVV10 was typically 35 to 45% narrower than by G₀W₀ in our tests."], "values": {"r²SCAN_gap_without_the_coupling_eV": 4.6, "r²SCAN_gap_with_the_coupling_eV": 4.6, "valence_top_at": "near k = (0.17, 0, −0.08)", "conduction_bottom_at": "near k = (0.42, 0, −0.42)", "valence_spin_splitting_meV": 0, "valence_spin_splitting_coefficient_α_eV_Å": 0, "conduction_spin_splitting_meV": 0, "conduction_spin_splitting_coefficient_α_eV_Å": 0}, "structure": {"cell": {"a": 6.157, "b": 7.791, "c": 9.379, "beta": 126.75}, "sites": [["N", "4e", 0.0678, 0.1121, 0.3403], ["H", "4e", 0.0459, 0.7085, 0.2476], ["H", "4e", 0.0582, 0.5159, 0.1739], ["H", "4e", 0.1939, 0.0627, 0.3133], ["H", "4e", 0.1774, 0.1569, 0.4686], ["S", "4e", 0.4253, 0.6503, 0.6388], ["O", "4e", 0.2404, 0.5921, 0.6747], ["O", "4e", 0.291, 0.1602, 0.7073], ["O", "4e", 0.3369, 0.7045, 0.0203], ["O", "4e", 0.4087, 0.0193, 0.0253]], "relaxed_in": "r²SCAN+rVV10", "starting_structure": "a measured one from the Crystallography Open Database"}, "ground_state": {"method": "r²SCAN+rVV10", "program": "dft", "energy_above_hull_meV_per_atom": 126, "magnetic_order": "none"}, "notes_on_the_results": {"notes": ["Without the coupling, neither edge is a threefold level that lies clear of the other bands, so no split-off energy is given."]}, "run_times": {"this_property": ["r²SCAN single point, 2 runs (40 atoms): 7 s (36 k-points) and 10 s (112 k-points) on 16 vCPUs.", "r²SCAN single point with band energies, 3 runs (40 atoms, 36 k-points): from 7 s (bands at 21 k-points) to 23 s (bands at 75 k-points) on 16 vCPUs, summing to 40 s.", "r²SCAN+SOC single point with band energies (40 atoms, 36 k-points, with a search for the band edges over many further k-points): 51 s on 16 vCPUs (Intel Xeon).", "Together these used 29 vCPU-minutes."]}}